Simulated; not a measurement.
{"formula": "Na2Cu(SO4)2·6H2O", "space_group": "P2_1/c", "property": "a calculation that gave no result", "of": {"calculation": "Bader's analysis"}, "method": {"name": "Bader's analysis, for the crystal as relaxed in r²SCAN+U (U = 3 eV on Cu)", "program": "dft"}, "notes": ["The remaining notes are on the crystal's structure and ground state.", "In our tests on ten oxides and oxychlorides of divalent Cu, the gap in r²SCAN with a U missed measured ones by 0.4 eV on average, and was from 1.0 too narrow to 0.4 too wide.", "r²SCAN+U can choose the wrong magnetic order, or give one to a crystal that really has none."], "caution": "The crystal's structure or ground state is in some doubt; see the notes after the results.", "structure": {"cell": {"a": 5.815, "b": 12.223, "c": 8.718, "beta": 105.47}, "sites": [["Na", "4e", 0.3501, 0.1402, 0.6627], ["Cu", "2a", 0, 0, 0], ["H", "4e", 0.0553, 0.2056, 0.8689], ["H", "4e", 0.07, 0.6287, 0.7686], ["H", "4e", 0.1002, 0.1078, 0.2686], ["H", "4e", 0.3211, 0.646, 0.5401], ["H", "4e", 0.3362, 0.0745, 0.224], ["H", "4e", 0.3351, 0.5648, 0.3976], ["S", "4e", 0.2636, 0.6401, 0.0856], ["O", "4e", 0.0021, 0.6525, 0.0653], ["O", "4e", 0.0734, 0.1351, 0.8213], ["O", "4e", 0.1694, 0.0971, 0.1786], ["O", "4e", 0.31, 0.6114, 0.9326], ["O", "4e", 0.303, 0.569, 0.5027], ["O", "4e", 0.3569, 0.552, 0.2043], ["O", "4e", 0.3872, 0.7433, 0.1475]], "relaxed_in": "r²SCAN+U (U = 3 eV on Cu)", "starting_structure": "a calculated one from the Materials Project"}, "ground_state": {"method": "r²SCAN+U", "program": "dft", "energy_above_hull_meV_per_atom": 4, "magnetic_order": "ferromagnetic", "kind_of_order_is_decided_in_this_method": false}, "notes_on_the_results": {"notes": ["The DFT code has no result, since this run didn't finish.", "The remaining notes are on the crystal's structure and ground state.", "The crystal's relaxation moved far from the starting structure.", "The magnetic order is undecided, since the lowest states are too close to rank with confidence."]}, "run_times": {"this_calculation": ["r²SCAN+U single point with Bader charges, stopped by an error, 2 runs (62 atoms, 84 k-points, spin-polarised): 11 to 13 min each on 16 vCPUs (Intel Xeon).", "r²SCAN+U single point with Bader charges, stopped by an error (62 atoms, 84 k-points, spin-polarised): 8.6 min on 32 vCPUs (Intel Xeon).", "Together these used 11 vCPU-hours."]}}